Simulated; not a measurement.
{"formula": "C17H8Fe2O5", "space_group": "P-1", "property": "Bader charges", "method": {"name": "r²SCAN+rVV10, with Bader's analysis of the density", "program": "our DFT code", "known_error": "In our tests on over 100 crystals, our DFT code's and VASP's mean charges of an element differed by 0.01 e in the median, and by about 0.3 e at most, in perchlorates, where our DFT code's match a calculation with all the electrons."}, "notes": ["Sites are numbered by element in the order of the structure's list, and are given only where an element's atoms differ by 0.05 e or more.", "A Bader charge is not an oxidation state: in a salt it's usually smaller, and in an alloy it also counts how the atoms share the space.", "Our own script averages the atoms' charges, and gives any maximum of the density on a bond between two like atoms of a non-metal or metalloid to those atoms.", "The remaining notes are on the crystal's structure and ground state.", "In a crystal of molecules, the gap in r²SCAN+rVV10 was typically 35 to 45% narrower than by G₀W₀ in our tests."], "values": {"mean_charges_e": {"Fe": 0.83, "H": 0.09, "C": 0.21, "O": -1.21}, "charges_of_unlike_sites_e": {"H1": 0.12, "H2": 0.08, "H3": 0.07, "H4": 0.09, "H5": 0.15, "H6": 0.08, "H7": 0.1, "H8": 0.06, "C1": -0.12, "C2": -0.14, "C3": -0.12, "C4": 0.79, "C5": 0.96, "C6": 0.0, "C7": -0.16, "C8": -0.02, "C9": 1.0, "C10": -0.14, "C11": 0.96, "C12": -0.11, "C13": 0.96, "C14": -0.03, "C15": -0.08, "C16": -0.13, "C17": 0.0}, "mean_basin_volumes_Å3": {"Fe": 9.4, "H": 6.2, "C": 10.0, "O": 19.6}}, "structure": {"cell": {"a": 7.574, "b": 7.795, "c": 12.818, "alpha": 88.04, "beta": 79.06, "gamma": 69.14}, "sites": [["Fe", "2i", 0.1556, 0.1349, 0.2195], ["Fe", "2i", 0.1916, 0.6281, 0.6683], ["H", "2i", 0.0091, 0.8437, 0.252], ["H", "2i", 0.1533, 0.1724, -0.0047], ["H", "2i", 0.1428, 0.5141, 0.0413], ["H", "2i", 0.2036, 0.8686, 0.074], ["H", "2i", 0.3282, 0.909, 0.5816], ["H", "2i", 0.3696, 0.6907, 0.2158], ["H", "2i", 0.4103, 0.4241, 0.4036], ["H", "2i", 0.4555, 0.2847, 0.9632], ["C", "2i", 0.018, 0.0259, 0.7862], ["C", "2i", 0.0568, 0.1655, 0.0681], ["C", "2i", 0.0892, 0.9887, 0.1135], ["C", "2i", 0.0881, 0.3778, 0.2518], ["C", "2i", 0.1192, 0.6708, 0.5463], ["C", "2i", 0.1337, 0.6917, 0.9092], ["C", "2i", 0.1857, 0.8679, 0.7454], ["C", "2i", 0.2159, 0.5376, 0.964], ["C", "2i", 0.2463, 0.3924, 0.6524], ["C", "2i", 0.2452, 0.7125, 0.8117], ["C", "2i", 0.2381, 0.037, 0.3349], ["C", "2i", 0.327, 0.8232, 0.6492], ["C", "2i", 0.3879, 0.0942, 0.1542], ["C", "2i", 0.3968, 0.4044, 0.9177], ["C", "2i", 0.4194, 0.5781, 0.7614], ["C", "2i", 0.4648, 0.6443, 0.6564], ["C", "2i", 0.4969, 0.4169, 0.8181], ["O", "2i", 0.074, 0.6982, 0.4646], ["O", "2i", 0.133, 0.508, 0.245], ["O", "2i", 0.2854, 0.2368, 0.6413], ["O", "2i", 0.2965, 0.9746, 0.4096], ["O", "2i", 0.4562, 0.9339, 0.8905]], "relaxed_in": "r²SCAN+rVV10", "starting_structure": "a measured one from the Crystallography Open Database"}, "ground_state": {"method": "r²SCAN+rVV10", "program": "our DFT code", "energy_above_hull_meV_per_atom": 314, "magnetic_order": "none"}, "notes_on_the_results": {"notes": ["The basins leave out 3% of the cell, where the density is under 0.001 electrons per bohr³.", "The remaining notes are on the crystal's structure and ground state.", "Its volume ends 5% smaller than in the measured structure from which it began. The calculation leaves out thermal and zero-point expansion."]}, "run_times": {"this_property": ["Our DFT code, r²SCAN+rVV10 single point with Bader charges (64 atoms, 75 k-points): 84 s on 16 vCPUs (Intel Xeon)."]}}